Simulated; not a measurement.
{"formula": "Tl2GeCl2F4", "space_group": "C2/m", "property": "relaxed structure and formation energy", "method": {"name": "r²SCAN+rVV10", "program": "our DFT code", "known_error": "On layered crystals in our tests, it missed measured formation enthalpies by 0.08 eV per atom and volumes by 1.9% on average; but in 131 F-rich crystals, r²SCAN+rVV10, mostly without a U, made every volume smaller than the measured one, by 6% on average. Its competing phases and elements may have used any of our builds. Put on one zero, their energies agreed within 0.13 meV per atom in nine of ten, but about one magnetic run in fifty ended in another state."}, "notes": ["A learned potential took the relaxation's first steps, and DFT finished it. No distortion of lower symmetry was looked for, except any that an order of spins or orbitals brings, so the crystal may be unstable against one.", "The values with spin–orbit coupling rest on a further run, with no atom moved. All the others leave it out. In our tests on six compounds, our DFT code and VASP differed by 0.01 eV per atom on average in the coupling's effect on the formation energy.", "The hull is built from a list of measured and predicted phases of these elements, in the same method. Most of those were relaxed by a learned potential and then loosely by DFT, which in a few left the potential's cell as it was.", "Without spin–orbit coupling, which lowers free atoms of Tl, Pb, Bi and Po, the cohesive energy is too high.", "Our list of phases has no other structure of this formula, so none was compared.", "Without spin–orbit coupling, the gap in r²SCAN+rVV10 of a halide of Tl or Pb is typically about 10% too narrow."], "values": {"formation_energy_eV_per_atom": -2.019, "energy_above_hull_meV_per_atom": 38, "cohesive_energy_eV_per_atom": 3.68, "band_gap_eV": 3.94, "gap_is_direct": false, "least_direct_gap_eV": 4.46, "density_g_per_cm3": 6.09, "volume_Å3_per_atom": 19.03, "magnetic_order": "none", "formation_energy_with_spin_orbit_eV_per_atom": -1.976, "band_gap_with_spin_orbit_eV": 3.86, "least_direct_gap_with_spin_orbit_eV": 4.3, "dimensions_of_bonding": 3, "is_polar": false, "nearest_neighbours_Å": {"Ge–F": 1.8, "Ge–Cl": 2.31, "Tl–F": 2.96}, "neighbours": {"Tl": "8 F at 2.96 to 3.44 Å, 4 Cl (1 at 3.11, 2 at 3.16 and 1 at 3.24 Å) and 1 Tl at 3.53 Å", "Ge": "4 F at 1.80 Å and 2 Cl at 2.31 Å [GeF₄Cl₂ octahedron]", "Cl": "1 Ge at 2.31 Å and 4 Tl (1 at 3.11, 2 at 3.16 and 1 at 3.24 Å)", "F": "1 Ge at 1.80 Å and 4 Tl at 2.96 to 3.44 Å"}, "shortest_distances_of_other_pairs_Å": {"Tl–Ge": 3.87}, "lowest_mixture_of_other_formulas": [{"formula": "Tl2GeF6", "space_group": "P-3m1", "share_of_atoms": 0.667, "formation_energy_eV_per_atom": -2.491, "structure_is_from": "the Materials Project"}, {"formula": "Tl2GeCl6", "space_group": "Fm-3m", "share_of_atoms": 0.333, "formation_energy_eV_per_atom": -1.189, "structure_is_by_analogy": true}], "energy_above_that_mixture_meV_per_atom": 38}, "structure": {"cell": {"a": 10.777, "b": 6.19, "c": 5.154, "beta": 94.98}, "sites": [["Tl", "4i", 0.3554, 0, 0.3108], ["Ge", "2a", 0, 0, 0], ["Cl", "4i", 0.1827, 0, 0.7952], ["F", "8j", 0.0641, 0.2074, 0.216]], "relaxed_in": "r²SCAN+rVV10", "before_relaxation": {"source": "a calculated one from the Alexandria database", "space_group": "C2/m", "cell": {"a": 11.314, "b": 6.301, "c": 5.439, "beta": 92.64}, "sites": [["Tl", "4i", 0.3544, 0, 0.3026], ["Ge", "2a", 0, 0, 0], ["Cl", "4i", 0.1838, 0, 0.8169], ["F", "8j", 0.0539, 0.2079, 0.2117]]}}, "notes_on_the_results": {"notes": ["Through its 4 Cl and 8 F, Tl shares faces with 8 Tl and 3 Ge, and corners with 6 Tl and 3 Ge. Through its 2 Cl and 4 F, Ge shares faces with 6 Tl, and corners with 6 Tl.", "The formation energy is relative to hcp Tl, diamond Ge, Cl₂ molecules and F₂ molecules.", "No moments survive from a start with parallel spins.", "The band gap is indirect, from a point near k = (0.01, 0.53, −0.49) to the zone-boundary point k = (0, 0, 0.5). The least direct gap lies at the zone-boundary point k = (0, 0, 0.5). Here k is in the reciprocal axes of the conventional cell."]}, "run_times": {"relaxation_and_ground_state": ["The learned potential PET-MAD, first guess at the structure, which DFT may not use (9 atoms): 14 s on 4 vCPUs (AMD EPYC).", "Our DFT code, r²SCAN+rVV10 single point, 2 runs (9 atoms, 48 k-points): 9 s and 23 s (spin-polarised) on 4 vCPUs (Intel Xeon).", "Our DFT code, r²SCAN+rVV10 relaxation (9 atoms, 48 k-points, 9 steps): 26 s on 4 vCPUs (Intel Xeon).", "Our DFT code, r²SCAN+rVV10 relaxation (9 atoms, 216 k-points, 2 steps): 7 s on 16 vCPUs (Intel Xeon).", "Our DFT code, r²SCAN+rVV10 single point with band energies (9 atoms, 50 k-points, bands at 117 k-points): 13 s on 16 vCPUs (Intel Xeon).", "Our DFT code, r²SCAN+rVV10 single point with band energies, 2 runs (9 atoms, 50 k-points): 11 s (bands at 17 k-points) and 14 s (bands at 33 k-points) on 4 vCPUs (Intel Xeon).", "Our DFT code, r²SCAN+rVV10+SOC single point with band energies (9 atoms, 48 k-points, bands at 11 k-points): 5 s on 16 vCPUs (Intel Xeon).", "Together these used 13 vCPU-minutes."]}}